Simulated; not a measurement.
{"formula": "Ir2SnSi", "space_group": "Pmmn", "property": "optical response and colour of a metal", "method": {"name": "r²SCAN", "program": "dft", "known_error": "In our tests on 21 metals, its reflectance near 633 nm missed the measured one by 4 percentage points in the median, but by 19 to 28 in copper, TiN and AuAl₂, and in an earlier test by 38 in VN."}, "notes": ["The spectrum is that of independent particles, without local fields or spin–orbit coupling. The free electrons' damping isn't calculated, but taken as 0.1 eV. The transitions between bands are smeared by 0.1 eV, and their lifetimes, which would smooth peaks and dips, are left out.", "A reflectance is a flat surface's at normal incidence, and the colour is that of its mirror reflection in daylight. They and ε are means over polarisations. The film is free-standing and has that mean ε, and the sunlight is AM1.5G. The sphere is far smaller than the wavelength, and a value for a range is a mean over photon energy.", "The lowest plasmon is taken as the first energy at which ε₁ rises through zero with an ε₂ under 2, or under 5 if that zero is sharp. The strongest peak of energy loss can lie far higher. Over 8 eV ε₁ often grazes zero, so the plasmon can be many eV wide, and another zero could have counted. Its energy hasn't been tested against measurement."], "structure": {"origin_choice": 2, "cell": {"a": 3.751, "b": 5.635, "c": 6.349}, "sites": [["Ir", "4e", 0.25, 0.0016, 0.1951], ["Sn", "2a", 0.25, 0.25, 0.5747], ["Si", "2b", 0.25, 0.75, 0.8905]], "relaxed_in": "r²SCAN", "starting_structure": "a calculated one from the Open Quantum Materials Database"}, "values": {"unscreened_plasma_energy_of_free_electrons_eV": 5.49, "least_unscreened_plasma_energy_over_polarisations_eV": 4.35, "polarisation_of_plasmon_and_onset": "along a", "lowest_plasmon_eV": 20.85, "interband_onset_eV": null, "reflectance_percent": {"450 nm": 46, "550 nm": 49, "633 nm": 53, "650 nm": 54}, "permittivity_at_633_nm": {"ε1": -1.1, "ε2": 16}, "interband_ε2": {"0.5 eV": 25, "0.75 eV": 13, "1 eV": 14, "1.25 eV": 19, "1.5 eV": 22, "2 eV": 15, "3 eV": 11, "5 eV": 11}, "plasmonic_quality_−ε1/ε2_at_633_nm": 0.07, "colour_CIELAB": {"L*": 76, "a*": 0, "b*": 3, "C*": 3}, "sunlight_absorbed_by_an_opaque_piece_percent": 45, "daylight_through_a_10_nm_film_percent": 30, "width_of_hyperbolic_range_eV": 0.0, "absorption_of_a_small_sphere_in_water_um2_per_um3": {"400 to 700 nm": 15, "700 to 1350 nm": 6.7}, "mean_interband_ε2_from_800_to_2500_nm": 17}, "ground_state": {"method": "r²SCAN", "program": "dft", "energy_above_hull_meV_per_atom": 2, "magnetic_order": "none"}, "notes_on_the_results": {"notes": ["The free electrons' plasma energy is 5.49 eV (6.2 along a, 4.3 along b and 5.8 along c). The plasmon is given for light polarised along a, where the crystal conducts best. That polarisation's ε₁ first rises through zero at 1.05 eV, but with an ε₂ of 20 that is too damped to count as a plasmon. The lowest zero that is sharp, or has little loss, is the plasmon at 20.85 eV.", "Up to 8 eV, the mean ε₂ of the transitions between bands has local peaks of 23 at 1.6 eV and 12 at 5.9 eV. For light polarised along a, the ε₂ of the transitions between bands is already over 1 at 0.3 eV, the lowest energy that is looked at, so no onset is given. A clear window, in which it stays under 1 just above the plasmon, is looked for only where the plasmon lies under 5 eV.", "At 633 nm, by axis, ε is −9.4 + 25i along a, 12 + 8.7i along b and −5.7 + 14i along c. Depending on the polarisation, it reflects 65% along a, 37% along b and 58% along c, a contrast of 28 points.", "Between 0.5 and 5 eV, a small sphere of it in water absorbs with its most prominent peak at 1.15 eV, where its cross-section for each volume is 11 μm² per μm³ and ε is −2.7 + 5.1i for the polarisation that absorbs most. By 5 eV that cross-section has risen further, to 38. The sphere's plasmon needs ε₁ near −3.5 and a small ε₂.", "From 1.06 eV to 3.64 eV, ε₁ is negative for one polarisation and positive for another, and that is the widest of several such stretches. But to count as hyperbolic it has to be larger in size than ε₂ in both, and no such range is 0.05 eV wide. Within that stretch it comes nearest at 1.84 eV, where ε is −9.2 + 30i along a, 12 + 7.5i along b and −8.4 + 17i along c."]}, "run_times": {"this_property": ["r²SCAN single point with independent-particle optics (8 atoms, 432 k-points, 61 empty bands): 20 min on 4 vCPUs (Intel Xeon Platinum 8488C)."]}}